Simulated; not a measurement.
{"formula": "Cs2CrVS4", "space_group": "Fddd", "property": "relaxed structure and formation energy", "method": {"name": "r²SCAN+rVV10", "program": "dft"}, "notes": ["A learned potential took the relaxation's first steps, and DFT finished it. No distortion of lower symmetry was looked for, except any that an order of spins or orbitals brings, so the crystal may be unstable against one.", "The hull is built from a list of measured and predicted phases of these elements, in the same method. Most of those were relaxed by a learned potential and then loosely by DFT, which in a few left the potential's cell as it was.", "In our tests the cohesive energies of 22 transition metals missed by 0.4 eV per atom on average, and a compound carries its elements' errors in proportion.", "Our list of phases has no other structure of this formula, so none was compared.", "r²SCAN+rVV10 can choose the wrong magnetic order, or give one to a crystal that really has none."], "caution": "Some of these results are doubtful; see the notes after them.", "values": {"formation_energy_eV_per_atom": -1.252, "energy_above_hull_meV_per_atom": 75, "cohesive_energy_eV_per_atom": 4.07, "band_gap_eV": 0.25, "gap_is_direct": false, "least_direct_gap_eV": 0.28, "density_g_per_cm3": 3.48, "volume_Å3_per_atom": 29.62, "magnetic_order": "ferromagnetic", "kind_of_order_is_decided_in_this_method": false, "net_moment_μB_per_formula_unit": 5.0, "dimensions_of_bonding": 3, "is_polar": false, "nearest_neighbours_Å": {"V–S": 2.21, "Cr–S": 2.34, "Cs–S": 3.54}, "neighbours": {"Cs": "8 S at 3.54 to 3.73 Å", "Cr": "4 S at 2.34 Å and 2 V at 2.84 Å [CrS₄ tetrahedron, angles 99 to 116°]", "V": "4 S at 2.21 Å and 2 Cr at 2.84 Å [VS₄ tetrahedron]", "S": "1 V at 2.21 Å, 1 Cr at 2.34 Å (V–S–Cr 77°) and 4 Cs at 3.54 to 3.73 Å"}, "lowest_mixture_of_other_formulas": [{"formula": "Cs3VS4", "space_group": "Pnma", "share_of_atoms": 0.5, "formation_energy_eV_per_atom": -1.453, "structure_is_from": "the Materials Project"}, {"formula": "Cs2Cr3S4", "space_group": "Cm", "share_of_atoms": 0.188, "formation_energy_eV_per_atom": -1.116, "structure_is_from": "our own calculations"}, {"formula": "CsCr3S5", "space_group": "C2/m", "share_of_atoms": 0.188, "formation_energy_eV_per_atom": -1.2, "structure_is_by_analogy": true}, {"formula": "VS", "space_group": "P6_3/mmc", "share_of_atoms": 0.125, "formation_energy_eV_per_atom": -1.338, "structure_is_from": "the Materials Project"}], "energy_above_that_mixture_meV_per_atom": 75}, "structure": {"origin_choice": 2, "cell": {"a": 5.682, "b": 13.78, "c": 24.211}, "sites": [["Cs", "16g", 0.125, 0.125, 0.3008], ["Cr", "8a", 0.125, 0.125, 0.125], ["V", "8b", 0.125, 0.125, 0.625], ["S", "32h", 0.1429, 0.2825, 0.426]], "relaxed_in": "r²SCAN+rVV10", "before_relaxation": {"source": "a calculated one from the Alexandria database", "space_group": "Fddd", "origin_choice": 2, "cell": {"a": 5.573, "b": 14.005, "c": 25.232}, "sites": [["Cs", "16g", 0.125, 0.125, 0.2996], ["Cr", "8a", 0.125, 0.125, 0.125], ["V", "8b", 0.125, 0.125, 0.625], ["S", "32h", 0.1219, 0.2868, 0.423]]}}, "notes_on_the_results": {"notes": ["Through its 4 S, Cr shares edges with 2 V. Through its 4 S, V shares edges with 2 Cr. That count leaves out Cs.", "The formation energy is relative to bcc Cs, antiferromagnetic bcc Cr, bcc V and orthorhombic S₈.", "The magnetic order is undecided, since the lowest states are too close to rank with confidence.", "The gap depends on the order: in r²SCAN+rVV10 and on the same k-points, another state, with opposed spins and no net moment, has a gap that is 0.07 eV wider.", "The band gap is indirect, from a point near k = (0.53, 0.02, 0.05) to Γ. Both edges of the gap belong to the majority spin. The least direct gap within one spin lies at a point near k = (0.5, 0.02, 0.03). Here k is in the reciprocal axes of the conventional cell.", "Calculated moments can open a gap as narrow as this crystal's in one that is really a metal, as r²SCAN's do in TaSe₂, though a real gap may also be wider."], "on_the_method": {"known_error": "On compounds with a large volume per atom in our tests, it missed measured formation enthalpies by 0.06 eV per atom and volumes by 1.7% on average. Its competing phases and elements may have used any of our builds. Put on one zero, their energies agreed within 0.13 meV per atom in nine of ten, but about one magnetic run in fifty ended in another state."}}, "run_times": {"relaxation_and_ground_state": ["The learned potential PET-OMat, first guess at the structure, which DFT may not use (16 atoms): 7 s on 4 vCPUs (AMD EPYC).", "r²SCAN+rVV10 single point, 5 runs (16 atoms, spin-polarised): from 31 s to 36 s (both of those: 30 k-points, light settings) on 4 vCPUs (Intel Xeon), summing to 2.9 min.", "r²SCAN+rVV10 single point, 15 runs (spin-polarised): from 8 s (32 atoms, 15 k-points, light settings) to 1.7 min (64 atoms, 40 k-points) on 16 vCPUs, summing to 8.7 min.", "r²SCAN+rVV10 relaxation (16 atoms, 48 k-points, spin-polarised, 6 steps): 43 s on 16 vCPUs (Intel Xeon).", "r²SCAN+rVV10 single point with band energies, 3 runs (16 atoms, 160 k-points, spin-polarised): from 28 s (bands at 22 k-points) to 49 s (bands at 74 k-points) on 16 vCPUs (Intel Xeon), summing to 1.9 min.", "Together these used 3.2 vCPU-hours."]}}